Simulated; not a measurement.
{"formula": "SrCuSb", "space_group": "P6_3/mmc", "property": "point defect", "of": {"defect": "interstitial Cu"}, "method": {"name": "r²SCAN+rVV10 supercell at one k-point, searched from several starting structures in PBEsol, corrected for its size, and set against HSE06's band edges", "program": "VASP 6.6.1, with our DFT code for the band edges and the permittivity, and pydefect 0.10.1 for the correction", "known_error": "This sort of defect wasn't checked systematically, but donors' levels deeper than 0.1 eV were 0.4 eV from measured ones on average, and anion vacancies' 0.6 eV; formation energies were 0.5 eV off for Schottky and Frenkel pairs, nearly all in halides, and a like calculation of neutral oxygen vacancies was 0.8 eV off; those tests had no host whose gap r²SCAN closes."}, "notes": ["Where Cu has a partly filled d or f shell, its levels are less sure, since r²SCAN misplaces such a shell."], "caution": "Some of these results are doubtful; see the notes after them.", "structure": {"cell": {"a": 4.494, "c": 8.806}, "sites": [["Sr", "2a", 0, 0, 0], ["Cu", "2c", "1/3", "2/3", 0.25], ["Sb", "2d", "1/3", "2/3", 0.75]], "relaxed_in": "r²SCAN+rVV10", "starting_structure": "a calculated one from the Materials Project"}, "values": {"host_band_gap_eV": 0.4, "stable_charges": [1, 0], "transition_levels": [{"charges": "+1/0", "above_valence_band_eV": 0.2, "below_conduction_band_eV": 0.21, "kind": "probably a shallow donor"}], "formation_energy_with_fermi_level_at_valence_band_top_eV": {"+1": 1.96, "0": 2.15, "-1": 2.65}, "formation_energy_with_fermi_level_in_mid_gap_eV": 2.15, "growth_for_these_energies": {"favours_the_defect": "most", "chemical_potentials_from_elements_at_0_K_eV": {"Cu": 0.0}, "in_equilibrium_with": ["elemental Cu"]}, "opposite_growth": {"chemical_potentials_from_elements_at_0_K_eV": {"Cu": -0.17}, "in_equilibrium_with": ["solid SrSb (structure by analogy)"], "adds_to_formation_energy_eV": 0.17}, "unpaired_electrons": {"+1": 0, "0": 1}}, "ground_state": {"method": "r²SCAN+rVV10", "program": "our DFT code", "energy_above_hull_meV_per_atom": 0, "magnetic_order": "none"}, "notes_on_the_results": {"notes": ["Charges from +3 to −1 were calculated, in a supercell of 48 atoms whose images lie 11.8 Å apart. There, at one mean-value k-point, away from Γ, VASP relaxed twelve defect structures with PBEsol, and then, with r²SCAN+rVV10, the best at each charge that the defect held. A relaxation stops, often at its first step in the second functional, once it is predicted to gain under 4 meV more in the first or 8 meV in the second, and that gain is counted. One that runs out of steps may have up to 50 meV left. The size correction (after Kumagai and Oba) uses a static permittivity of 16.2 to 18.4 by axis. That permittivity may not be converged.", "Aligned by the mean electrostatic potential, HSE06's valence-band top lies 0.24 eV below r²SCAN+rVV10's, and its conduction-band bottom 0.13 eV above r²SCAN+rVV10's, whose gap is 0.03 eV with the supercell's settings. Since its bands meet or nearly do, r²SCAN+rVV10's edges needn't be the same states as HSE06's, so whatever rests on them is rough. Spin–orbit coupling is left out, and may narrow that gap by up to a few tenths of an eV. Unless it is said below, a deep level stays put while those edges move, so its depth changes by that edge's shift.", "No negative state was found to be stable in the gap (though the crossing (0/−1) lies only 0.10 eV inside the conduction band). At a charge of 0 the electron has a wide orbital made of the band's own states, so that electron's energy is counted from the conduction-band bottom, and moves with it from r²SCAN to HSE06.", "At a charge of +1, it has 1 Cu at 2.30 Å, 1 Sb at 2.59 Å and 3 Sr at 2.86 to 2.93 Å. At a charge of 0, with one unpaired electron and 32% of the atoms' spin on two Cu, it has 1 Cu at 2.30 Å, 1 Sb at 2.59 Å and 3 Sr at 2.86 to 2.91 Å.", "At a charge of −1 it or the atoms near it can rearrange, but the best such structure that was found misses being stable by 0.10 eV where it comes nearest: it has 2 Cu at 2.34 to 2.93 Å, 2 Sb at 2.51 to 2.83 Å and 3 Sr at 2.72 to 3.12 Å.", "The following capture's numbers are only for information, and aren't settled, since a carrier has a wide orbital, which so small a cell confines. At a charge of +1 the defect can capture an electron from the conduction-band bottom, which frees 0.21 eV. The atoms then move, by 1.8 amu^½ Å in mass-weighted distance, and give 0.08 eV to phonons, so the emission peaks at 0.13 eV. Of that relaxation, 0.04 eV is the correction for the cell's size, mostly for the ions' polarisation beyond it. The motion and its forces are only those within the cell. They relax too little within the cell for the phonons' energy to be told from noise, but by a classical estimate the band is 0.15 eV wide at half its height at 300 K. As it came, that energy is 10 meV, for a Huang–Rhys factor of 7.6, which is only for information. The two states' parabolas cross 0.05 eV up, which is the classical barrier to capture without light. Any error in HSE06's gap passes into these energies.", "The level (+1/0) is probably shallow, since nearly all of its depth is the correction for the cell's size. Each charge's spin was chosen at a k-point that splits degenerate levels, and in PBEsol unless another came close there, so a higher one may be the true one. Only its likeliest places were calculated, so a lower one may have been missed. Only the nearest neighbours are listed, so longer bonds may be left out.", "The remaining notes are on the crystal's structure and ground state.", "In r²SCAN+rVV10, a gap as narrow as this crystal's is often half the real one, or less.", "Spin–orbit coupling takes the ground state's density of states at the Fermi level from 0.00 to 0.09 per eV per atom."]}, "run_times": {"this_property": ["Our DFT code, r²SCAN single point, 2 runs (6 atoms): 6 s (75 k-points) and 8 s (405 k-points) on 4 vCPUs (AMD EPYC).", "Our DFT code, r²SCAN single point with band energies, 4 runs (6 atoms, 196 k-points): from 8 s (bands at 12 k-points) to 12 s (bands at 77 k-points) on 4 vCPUs (AMD EPYC), summing to 36 s.", "Our DFT code, HSE06 single point with band energies, 2 runs (6 atoms, 108 k-points): 23 s (bands at 1 k-point) and 45 s (bands at 3 k-points) on 16 vCPUs (AMD EPYC).", "Our DFT code, r²SCAN DFPT Γ-point phonons, permittivity and Born charges with their ground state (6 atoms, 405 k-points, 1,372-point k-mesh for the density and further k-points of its own for the field's response): 2.2 min on 16 vCPUs (AMD EPYC).", "pydefect, finite-size charge corrections, 12 runs: 2 to 3 s each on 4 vCPUs, summing to 28 s.", "Its runs, timed or not, include those on the perfect crystal, and any on an element, but not those behind its hull of competing phases."]}}